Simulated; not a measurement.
{"formula": "WRhIr4", "space_group": "Cmmm", "property": "plasma frequency and Fermi velocity", "method": {"name": "r²SCAN", "program": "The DFT code and BoltzTraP2 26.3.1", "known_error": "In our tests on 28 metals, its plasma frequencies missed the measured ones by 13% in the median and were mostly too high, most of all in the magnets Fe and FeSn, at 1.7 and 2.6 times the measured."}, "notes": ["BoltzTraP2 interpolated the bands from 961 irreducible k-points. The sums over the Fermi surface are at 300 K, without spin–orbit coupling. The plasma frequency is Drude's, unscreened. All electrons are taken to have one mean free path λ, which isn't calculated. Correlations that make electrons heavier are left out."], "values": {"plasma_frequency_eV": 5.8, "rms_fermi_velocity_1e5_m_per_s": 5.64, "resistivity_times_mean_free_path_1e-16_ohm_m2": 8.93, "lowest_plasma_frequency_eV": 4.54, "highest_plasma_frequency_eV": 6.97, "resistivity_times_mean_free_path_along_best_axis_1e-16_ohm_m2": 6.35, "resistivity_times_mean_free_path_along_worst_axis_1e-16_ohm_m2": 13.8}, "structure": {"cell": {"a": 3.856, "b": 11.497, "c": 3.879}, "sites": [["W", "2a", 0, 0, 0], ["Rh", "2c", 0.5, 0, 0.5], ["Ir", "4i", 0, 0.3405, 0], ["Ir", "4j", 0, 0.1669, 0.5]], "relaxed_in": "r²SCAN", "starting_structure": "a calculated one from the Alexandria database"}, "ground_state": {"method": "r²SCAN", "program": "dft", "energy_above_hull_meV_per_atom": 26, "magnetic_order": "none"}, "notes_on_the_results": {"notes": ["The plasma frequency is 6.97 eV along c, 5.64 along a and 4.54 along b, with a root mean square of 5.80. On their own k-mesh, these sums have 0.58 states per eV and atom at the Fermi level.", "The resistivity times λ is 6.35 × 10⁻¹⁶ Ω m² along c, 9.40 along a and 13.8 along b, with a harmonic mean of 8.93."]}, "run_times": {"this_property": ["r²SCAN single point with band energies, 3 runs (6 atoms, 540 k-points): from 13 s (bands at 149 k-points) to 21 s (bands at 320 k-points) on 4 vCPUs (AMD EPYC), summing to 53 s.", "r²SCAN single point with band energies, 2 runs (6 atoms, 540 k-points): 9 s (bands at 375 k-points) and 11 s (bands at 961 k-points) on 16 vCPUs (AMD EPYC).", "BoltzTraP2, band interpolation and Boltzmann transport, 3 runs (6 atoms, 8 bands): from 12 s (149 irreducible k-points) to 16 s (961 irreducible k-points) on 4 vCPUs (AMD EPYC), summing to 40 s.", "Together these used 12 vCPU-minutes."]}}